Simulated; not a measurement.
{"formula": "W2RhPt", "space_group": "Cmmm", "property": "optical response and colour of a metal", "method": {"name": "r²SCAN", "program": "dft", "known_error": "In our tests on 21 metals, its reflectance near 633 nm missed the measured one by 4 percentage points in the median, but by 19 to 28 in copper, TiN and AuAl₂, and in an earlier test by 38 in VN."}, "notes": ["The spectrum is that of independent particles, without local fields or spin–orbit coupling. The free electrons' damping isn't calculated, but taken as 0.1 eV. The transitions between bands are smeared by 0.1 eV, and their lifetimes, which would smooth peaks and dips, are left out.", "A reflectance is a flat surface's at normal incidence, and the colour is that of its mirror reflection in daylight. They and ε are means over polarisations. The film is free-standing and has that mean ε, and the sunlight is AM1.5G. The sphere is far smaller than the wavelength, and a value for a range is a mean over photon energy.", "The lowest plasmon is taken as the first energy at which ε₁ rises through zero with an ε₂ under 2, or under 5 if that zero is sharp. The strongest peak of energy loss can lie far higher. Over 8 eV ε₁ often grazes zero, so the plasmon can be many eV wide, and another zero could have counted. Its energy hasn't been tested against measurement."], "structure": {"cell": {"a": 5.438, "b": 8.083, "c": 2.72}, "sites": [["W", "4e", 0.25, 0.25, 0], ["Rh", "2c", 0.5, 0, 0.5], ["Pt", "2d", 0, 0, 0.5]], "relaxed_in": "r²SCAN", "starting_structure": "a calculated one from the Alexandria database"}, "values": {"unscreened_plasma_energy_of_free_electrons_eV": 6.32, "least_unscreened_plasma_energy_over_polarisations_eV": 5.48, "polarisation_of_plasmon_and_onset": "along c", "lowest_plasmon_eV": 14.38, "interband_onset_eV": null, "reflectance_percent": {"450 nm": 61, "550 nm": 61, "633 nm": 61, "650 nm": 62}, "permittivity_at_633_nm": {"ε1": 0.95, "ε2": 36}, "interband_ε2": {"0.5 eV": 34, "0.75 eV": 35, "1 eV": 34, "1.25 eV": 36, "1.5 eV": 40, "2 eV": 35, "3 eV": 24, "5 eV": 14}, "colour_CIELAB": {"L*": 82, "a*": 1, "b*": 0, "C*": 1}, "sunlight_absorbed_by_an_opaque_piece_percent": 36, "daylight_through_a_10_nm_film_percent": 12, "width_of_hyperbolic_range_eV": 0.0, "absorption_of_a_small_sphere_in_water_um2_per_um3": {"400 to 700 nm": 8.7, "700 to 1350 nm": 3.6}, "mean_interband_ε2_from_800_to_2500_nm": 35}, "ground_state": {"method": "r²SCAN", "program": "dft", "energy_above_hull_meV_per_atom": 56, "magnetic_order": "none"}, "notes_on_the_results": {"notes": ["The free electrons' plasma energy is 6.32 eV (6.2 along a, 5.5 along b and 7.1 along c). The plasmon is given for light polarised along c, where the crystal conducts best. That polarisation's ε₁ first rises through zero at 1.15 eV, but with an ε₂ of 39 that is too damped to count as a plasmon. The lowest zero that is sharp, or has little loss, is the plasmon at 14.38 eV.", "For light polarised along c, the ε₂ of the transitions between bands is already over 1 at 0.3 eV, the lowest energy that is looked at, so no onset is given. A clear window, in which it stays under 1 just above the plasmon, is looked for only where the plasmon lies under 5 eV.", "At 633 nm, by axis, ε is −1.2 + 40i along a, 4.2 + 25i along b and −0.18 + 42i along c. Depending on the polarisation, it reflects 65% along a, 55% along b and 65% along c, a contrast of 10 points.", "The absorption of a small sphere of it in water has no strong, clear peak between 0.5 and 5 eV, but rises to 39 μm² per μm³ by 5 eV. The sphere's plasmon needs ε₁ near −3.5 and a small ε₂.", "From 1.80 eV to 4.12 eV, ε₁ is negative for one polarisation and positive for another, and that is the widest of several such stretches. But to count as hyperbolic it has to be larger in size than ε₂ in both, and no such range is 0.05 eV wide. Within that stretch it comes nearest at 2.58 eV, where ε is −5.8 + 33i along a, 5.5 + 24i along b and −7.7 + 32i along c.", "The remaining notes are on the crystal's structure and ground state.", "Another structure of this formula, one from Alexandria in space group Pmm2, lies 42 meV per atom below the crystal."]}, "run_times": {"this_property": ["r²SCAN single point with independent-particle optics (4 atoms, 960 k-points, 480-point k-mesh for the optics, 72 bands, k·p interpolation between the k-points): 97 s on 4 vCPUs (Intel Xeon)."]}}